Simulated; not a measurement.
{"fragment": "CH3C(C)O", "formula": "C3H3O", "face": "Ni(111)", "about": "Part of a network of reactions for the thermal atomic layer deposition of Ni on itself. The slab was cut from the crystal at rev-vdW-DF2's lattice (a = 3.497 Å), and is 6.1 Å thick, with its lowest 50% of atoms held. It's a magnet in rev-vdW-DF2, with up to 0.7 μB on an atom, and the learned potentials that proposed its structures take no spin. In rev-vdW-DF2's tests of this slab with Cl, CO and an adatom, a finer k-mesh than the energies' moved an energy of adsorption by up to 0.01 eV (0.8%), a wider cell (where the site was the same) by 0.007 eV (0.4%), and more held layers by 0.01 eV (0.6%), where the percentages are of those energies' mean size. r²SCAN+rVV10 makes the clean slab a stronger magnet than rev-vdW-DF2 does (0.81 μB an atom against 0.65), and can stand apart on it: counted from CH₄ and H₂, it puts a C atom 0.48 eV higher, against at most 0.13 on the pure metals without spin.", "method": "Plane-wave PAW DFT. rev-vdW-DF2 made the structures and vibrations, from starts that learned potentials proposed, and r²SCAN+rVV10, optB88-vdW and RPBE are single points on those structures. optB88-vdW is close kin to rev-vdW-DF2, so their agreement shows little, and RPBE has no dispersion, so it binds large fragments too weakly. A star marks what is adsorbed. Each fragment is alone in its cell on a clean face, where a film that grows is crowded and rough. Energies are electronic, with no zero-point energy unless they say so. The slab is Ni64, with its lowest 32 atoms held, in a cell of 0.85 nm² by 22.5 Å, with a dipole correction. Its k-mesh is 2×2 shifted for structures and 3×3 shifted for energies, which are extrapolated from a Gaussian smearing of 0.2 eV. Each energy had a search for lower electronic states. rev-vdW-DF2's also tested for a magnet, and the other methods have spin only where it found one. Free molecules and solids were relaxed in rev-vdW-DF2 too, in cells and meshes of their own, and each method has one cutoff for them and the slab. Atoms count as bonded within 1.22 times the sum of their covalent radii plus 0.1 Å, and hollows of different stacking aren't told apart. Wavenumbers are with the slab held still, so by the reduced mass the stretch of a bond to one of its atoms is too low, by up to about half where that atom is much the lighter.", "search": "The learned potential PET-MAD relaxed 112 starts, which were made by docking it at random sites. It then tried 64 changes to the lowest. Another learned potential relaxed 144 more starts. DFT relaxed 5 of the proposed structures.", "known_errors": ["Against 9 binding energies of H, O and small molecules on Ru, Rh and Ir, derived from measurements, the mean absolute error was 0.33 eV (29% of the mean size) in rev-vdW-DF2, 0.49 (43%) in r²SCAN+rVV10, 0.33 (29%) in optB88-vdW and 0.29 (25%) in RPBE. In rev-vdW-DF2, all of them were too strong. RPBE's error is mostly that of NH₃ and two alkanes, which it binds too weakly or not at all. In rev-vdW-DF2, 7 differences between them of over 0.2 eV (0.61 on average) were 25% off, and 100% had the right sign. So rev-vdW-DF2 missed our pass mark (0.2 eV and 25%, with differences under 50% off and 85% right in sign). Trends between faces are barely tested. No measured case had a halogen, a precursor or a large ligand, or was on Mo or a compound.", "A random 75 early fragments were searched again, about three times as hard and from another seed. In rev-vdW-DF2 that found a state over 0.1 eV lower (3% of a mean formation energy) in 6 of them, by at most 0.8 eV. The larger ones among them had had about 50 to 65 starts on PET-MAD, where later ones have 112."], "first_starts_that_became_something_else_on_PET-MAD": {"cyclo[C(CH3)CO]*": 2}, "formation_energy_eV": {"reaction": "3 CH4(g) + H2O(g) → CH3C(C)O* + 5.5 H2(g)", "rev-vdW-DF2": 3.21, "r²SCAN+rVV10": 3.59, "optB88-vdW": 3.14, "RPBE": 4.38, "range": "1.24 eV, 35% of their mean size (0.45 eV without RPBE)", "signs": "agree"}, "in_rev-vdW-DF2": {"bonded": "C to 3 Ni; O to 1 Ni", "bonds_to_the_slab_Å": {"C1–Ni(s)": [1.84, 1.85, 1.87], "O7–Ni(s)": [2.0]}, "own_bonds_Å": {"C1–C2": 1.44, "C2–C3": 1.49, "C3–H4": 1.1, "C3–H5": 1.1, "C3–H6": 1.1, "C2–O7": 1.28}, "bader_charge_e": -0.61, "bader_charges_e": {"C1": -0.49, "C2": 0.79, "C3": 0.02, "H4": 0.04, "H5": 0.05, "H6": 0.04, "O7": -1.06}, "work_function_eV": {"clean": 5.33, "with_it": 4.66}, "d_band_centre_of_the_bonded_atoms_when_clean_eV": -1.46, "moment_of_the_cell_μB": {"clean": 41.45, "with_it": 40.17}, "largest_move_of_a_slab_atom_Å": 0.22, "wavenumbers_cm-1": "34 50 136 158 256 273 414 549 553 614 903 958 988 1255 1339 1362 1412 1427 2949 3006 3052", "poses_and_their_eV_above_it_on_the_structures_mesh": [["C to 3 Ni; O to 1 Ni", 0.0], ["C to 3 Ni; O to 1 Ni", 0.05]], "structure_Å": "C1 0.00 0.00 1.17; C2 -0.02 0.86 2.33; C3 -0.05 0.32 3.72; H4 -0.85 -0.43 3.82; H5 0.90 -0.20 3.92; H6 -0.19 1.12 4.45; O7 -0.01 2.12 2.14; Ni(s) -1.32 0.50 -0.03; Ni(s) -0.01 -1.58 0.19; Ni(s) 1.31 0.50 -0.03; Ni(s) -0.01 2.65 0.21"}, "run_times": ["a search for a fragment's poses with the learned potential PET-MAD (71 atoms): 539 s on 16 vCPUs (Intel Xeon).", "relaxations with a learned potential, and not DFT (71 atoms): 33 s on one shared H100.", "rev-vdW-DF2 relaxation of a slab, 6 runs (64 to 71 atoms): 78 to 768 s each on 16 vCPUs (AMD EPYC, Intel Xeon).", "rev-vdW-DF2 single point on a slab, with a search for lower electronic states, 3 runs (64 to 71 atoms): 145 to 490 s each on 16 vCPUs (AMD EPYC, Intel Xeon).", "r²SCAN+rVV10 single point on a slab, with a search for lower electronic states, 2 runs (64 to 71 atoms): 550 to 696 s each on 16 vCPUs (Intel Xeon).", "optB88-vdW single point on a slab, with a search for lower electronic states, 2 runs (64 to 71 atoms): 158 to 246 s each on 16 vCPUs (AMD EPYC, Intel Xeon).", "RPBE single point on a slab, with a search for lower electronic states, 2 runs (64 to 71 atoms): 140 to 316 s each on 16 vCPUs (AMD EPYC, Intel Xeon).", "rev-vdW-DF2 force constants of an adsorbate by finite differences in the DFT code, 2 runs (71 atoms): 437 to 545 s each on 16 vCPUs (AMD EPYC, Intel Xeon)."]}